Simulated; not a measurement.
{"formula": "CoTe2", "space_group": "P-3m1", "property": "Bader charges", "method": {"name": "r²SCAN+rVV10, with Bader's analysis of the density", "program": "our DFT code", "known_error": "In our tests on over 100 crystals, our DFT code's and VASP's mean charges of an element differed by 0.01 e in the median, and by about 0.3 e at most, in perchlorates, where our DFT code's match a calculation with all the electrons."}, "notes": ["A Bader charge is not an oxidation state: in a salt it's usually smaller, and in an alloy it also counts how the atoms share the space.", "Our own script averages the atoms' charges, and gives any maximum of the density on a bond between two like atoms of a non-metal or metalloid to those atoms.", "Electrons between the atoms, as in an electride, count as an atom's unless the density has a maximum there.", "The values leave out spin–orbit coupling.", "The remaining notes are on the crystal's structure and ground state.", "A real form can lie above another if it is made at high pressure or temperature. DFT can also misrank two forms, as r²SCAN puts rutile above anatase, and hcp Co above bcc."], "structure": {"cell": {"a": 3.748, "c": 5.542}, "sites": [["Co", "1a", 0, 0, 0], ["Te", "2d", "1/3", "2/3", 0.2382]], "relaxed_in": "r²SCAN+rVV10", "starting_structure": "a calculated one from the Materials Project"}, "values": {"mean_charges_e": {"Co": 0.09, "Te": -0.04}, "mean_basin_volumes_Å3": {"Co": 12.1, "Te": 27.7}}, "ground_state": {"method": "r²SCAN+rVV10", "program": "our DFT code", "energy_above_hull_meV_per_atom": 21, "magnetic_order": "none"}, "notes_on_the_results": {"notes": ["The remaining notes are on the crystal's structure and ground state.", "The crystal lies 21 meV per atom above another structure of this formula, a measured one (COD 1011357) in space group Pnnm."]}, "run_times": {"this_property": ["Our DFT code, r²SCAN+rVV10 single point with Bader charges (3 atoms, 3,600 k-points): 23 s on 4 vCPUs (AMD EPYC)."]}}